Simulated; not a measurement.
{"formula": "AgMgVO4", "space_group": "Pnma", "property": "surface energy and band edges", "of": {"face": "(1 1 0)", "termination": "O, with O at 1.09 Å beneath it as cut"}, "method": {"name": "r²SCAN on a slab, with HSE06 for the band edges that are marked so", "program": "dft", "known_error": "In our tests on ten faces, ionisation energies were on average 0.4 eV off in HSE06 and 0.8 in r²SCAN, and up to 1.1 and 1.7 too low (MgO), and seven faces' affinities 0.3 and 0.4 eV off on average, and up to 0.9 and 1.2; the surface energy is untested."}, "notes": ["The band edges are the crystal's own, and leave out the face's states in the gap.", "The cut isn't flat, but goes round some atoms.", "The slab is bare and stoichiometric. A learned potential (PET-OMat) chose its cut and starting positions, from which r²SCAN relaxed it, with its middle held. A reconstruction may have been missed.", "The remaining notes are on the crystal's structure and ground state.", "r²SCAN puts Cu's and Ag's filled d levels too high, so such a compound's gap is typically 0.8 to 1.5 eV too narrow, and can close."], "structure": {"cell": {"a": 9.408, "b": 6.705, "c": 5.315}, "sites": [["Ag", "4c", 0.1507, 0.25, 0.4973], ["Mg", "4a", 0, 0, 0], ["V", "4c", 0.3218, 0.25, 0.023], ["O", "4c", 0.1348, 0.25, 0.0584], ["O", "4c", 0.3841, 0.25, 0.7141], ["O", "8d", 0.1144, 0.5516, 0.6833]], "relaxed_in": "r²SCAN", "starting_structure": "a calculated one from the Materials Project", "slab": {"atoms": 84, "thickness_A": 16.4, "surface_cell": {"a": 5.32, "b": 11.55, "gamma": 90.0}}}, "values": {"surface_energy_J_per_m2": 0.74, "ionisation_energy_eV": 7.04, "electron_affinity_eV": 4.41, "ionisation_energy_hse06_eV": 7.85, "electron_affinity_hse06_eV": 4.03, "gap_at_face_eV": 2.28, "filled_surface_states_above_valence_top_eV": 0.36, "tensile_surface_stress_averaged_over_directions_N_per_m": 0.7, "outer_atoms_move_out_from_slab_middle_A": {"O": 0.08}}, "ground_state": {"method": "r²SCAN", "program": "dft", "energy_above_hull_meV_per_atom": 11, "magnetic_order": "none"}, "notes_on_the_results": {"notes": ["The cut breaks 9.8 Mg–O (2.03 to 2.30 Å) and 6.5 Ag–O (2.28 Å) bonds per nm², besides 9.8 Ag–O (2.94 to 2.98 Å) contacts, for the two new faces together."]}, "run_times": {"this_property": ["The learned potential PET-OMat, first guess at the structure, which DFT may not use (28 atoms): 11 s on 4 vCPUs (AMD EPYC).", "The learned potential PET-OMat, screening and relaxations of candidate slabs, 3 runs (at most 128 atoms): from 3.8 min (1 face) to 13 min (13 faces) on 16 vCPUs (Intel Xeon), summing to 21 min.", "r²SCAN relaxation in a fixed cell (56 atoms, 8 k-points, cell with vacuum, 7 steps): 2.3 min on 4 vCPUs (Intel Xeon 6975P-C).", "r²SCAN single point, 11 runs (cell with vacuum): from 15 s (56 atoms, 6 k-points) to 80 s (168 atoms, 6 k-points) on 16 vCPUs (AMD EPYC), summing to 6.6 min.", "r²SCAN single point, 5 runs: from 16 s (28 atoms, 36 k-points) to 35 s (56 atoms, 6 k-points, cell with vacuum) on 4 vCPUs (AMD EPYC), summing to 1.9 min.", "r²SCAN relaxation in a fixed cell, 7 runs (cell with vacuum): from 25 s (56 atoms, 12 k-points, 5 steps) to 2.2 min (168 atoms, 6 k-points, 6 steps) on 16 vCPUs (AMD EPYC), summing to 9.0 min.", "r²SCAN single point with band energies, 4 runs (cell with vacuum): from 89 s (84 atoms, 8 k-points, bands at 18 k-points) to 2.7 min (168 atoms, 6 k-points, bands at 14 k-points) on 16 vCPUs (AMD EPYC), summing to 8.0 min.", "r²SCAN single point with band energies, 2 runs (28 atoms, bands at 1 k-point): 10 s (24 k-points) and 13 s (32 k-points) on 4 vCPUs (AMD EPYC).", "HSE06 single point with band energies (28 atoms, 32 k-points, bands at 3 k-points): 47 s on 16 vCPUs (AMD EPYC).", "HSE06 single point, 4 runs (cell with vacuum): from 1.7 min (56 atoms, 6 k-points) to 3.5 min (112 atoms, 4 k-points) on 16 vCPUs (AMD EPYC), summing to 10 min.", "Together these used 15 vCPU-hours.", "These runs were for 4 cuts of its faces together."]}}